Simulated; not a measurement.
{"formula": "Hf2IrPd", "space_group": "C2/m", "property": "Mössbauer parameters", "of": {"nucleus": "193Ir"}, "method": {"name": "r²SCAN", "program": "dft", "known_error": "These runs use's own PAW data, which differ from the ground state's."}, "notes": ["Spin–orbit coupling is left out, which can move the gradients at and beside Hf and Ir. In our tests it moved some heavy elements' by next to nothing, and Bi's in Bi₂Se₃ by over half."], "caution": "The crystal's structure or ground state is in some doubt; see the notes after the results.", "structure": {"cell": {"a": 13.49, "b": 3.235, "c": 8.821, "beta": 130.72}, "sites": [["Hf", "4i", 0.1381, 0, 0.2557], ["Hf", "4i", 0.1465, 0, 0.7783], ["Ir", "4i", 0.409, 0, 0.0357], ["Pd", "4i", 0.4088, 0, 0.5327]], "relaxed_in": "r²SCAN", "starting_structure": "a guess, made by putting other elements into another crystal's structure, and relaxing or resizing it with learned potentials"}, "values": {"sites": {"Ir": {"isomer_shift_mm_per_s": 1.9, "quadrupole_splitting_mm_per_s": 4.3, "Vzz_1e21_V_per_m2": 27.2, "asymmetry": 0.39, "Vzz_axis": "along b"}}}, "ground_state": {"method": "r²SCAN", "program": "dft", "energy_above_hull_meV_per_atom": 0, "magnetic_order": "none"}, "notes_on_the_results": {"notes": ["The parameters are for atoms at rest. Velocities are for the γ ray of 73 keV. The splitting has the sign of eQVzz, for the ground level's tabulated quadrupole moment Q of +751 mb (Stone, IAEA, INDC(NDS)-0833, 2021).", "By Löwdin's projections in the DFT code, Ir's d orbitals hold 7.99 electrons, and dxy + dx²−y² − (dxz + dyz)/2 − dz² is 0.00, with z along the axis of Vzz. These counts move charge from anions to cations, so they compare only between sites with like neighbours, and to about 0.03 electron. A positive imbalance makes Vzz more positive, but uneven p orbitals, which aren't counted, often outweigh it.", "The isomer shift is against Ir metal, from the density at the nucleus by a straight line that is fitted to the measured shifts of 7 sites. So few sites make the known error itself unsure, and five of them are complex ions, which we calculated in salts of our own choice.", "The remaining notes are on the crystal's structure and ground state.", "Learned potentials relaxed some other structures of this formula and put them higher, and DFT didn't calculate them, so one may still be lower."]}, "run_times": {"this_property": ["r²SCAN single point with electric field gradients (8 atoms, 3,000 k-points): 54 s on 16 vCPUs (Intel Xeon).", "r²SCAN single point with electric field gradients on a coarser k-mesh as a check (8 atoms, 1,280 k-points): 1.7 min on 4 vCPUs (Intel Xeon).", "r²SCAN single point (8 atoms, 648 k-points): 18 s on 16 vCPUs (AMD EPYC).", "Together these used 26 vCPU-minutes."]}}